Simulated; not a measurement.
{"formula": "LaMgAl", "space_group": "Imma", "property": "plasma frequency and Fermi velocity", "method": {"name": "r²SCAN", "program": "The DFT code and BoltzTraP2 26.3.1", "known_error": "In our tests on 28 metals, its plasma frequencies missed the measured ones by 13% in the median and were mostly too high, most of all in the magnets Fe and FeSn, at 1.7 and 2.6 times the measured."}, "notes": ["BoltzTraP2 interpolated the bands from 1530 irreducible k-points. The sums over the Fermi surface are at 300 K, without spin–orbit coupling. The plasma frequency is Drude's, unscreened. All electrons are taken to have one mean free path λ, which isn't calculated. Correlations that make electrons heavier are left out."], "structure": {"cell": {"a": 5.856, "b": 6.102, "c": 8.34}, "sites": [["La", "4e", 0, 0.25, 0.6393], ["Mg", "4c", 0.25, 0.25, 0.25], ["Al", "4a", 0, 0, 0]], "relaxed_in": "r²SCAN", "starting_structure": "a calculated one from the Alexandria database"}, "values": {"plasma_frequency_eV": 3.81, "rms_fermi_velocity_1e5_m_per_s": 5.43, "resistivity_times_mean_free_path_1e-16_ohm_m2": 19.6, "lowest_plasma_frequency_eV": 3.03, "highest_plasma_frequency_eV": 4.18, "resistivity_times_mean_free_path_along_best_axis_1e-16_ohm_m2": 16.6, "resistivity_times_mean_free_path_along_worst_axis_1e-16_ohm_m2": 27.8}, "ground_state": {"method": "r²SCAN", "program": "dft", "energy_above_hull_meV_per_atom": 4, "magnetic_order": "none"}, "notes_on_the_results": {"notes": ["The plasma frequency is 4.18 eV along b, 4.10 along c and 3.03 along a, with a root mean square of 3.81. On their own k-mesh, these sums have 0.47 states per eV and atom at the Fermi level.", "The resistivity times λ is 16.6 × 10⁻¹⁶ Ω m² along b, 17.5 along c and 27.8 along a, with a harmonic mean of 19.6."]}, "run_times": {"this_property": ["r²SCAN single point with band energies (6 atoms, 300 k-points, bands at 95 k-points): 13 s on 4 vCPUs (AMD EPYC).", "r²SCAN single point with band energies, 6 runs (6 atoms, 300 k-points): from 6 s (bands at 571 k-points) to 15 s (bands at 1,530 k-points) on 16 vCPUs (AMD EPYC), summing to 54 s.", "BoltzTraP2, band interpolation and Boltzmann transport, 4 runs (6 atoms, 4 bands): from 5 s (95 irreducible k-points) to 11 s (1,530 irreducible k-points) on 4 vCPUs (AMD EPYC), summing to 26 s.", "Together these used 17 vCPU-minutes."]}}